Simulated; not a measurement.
{"formula": "PtAuSb4", "space_group": "P2_1/c", "property": "Mössbauer parameters", "of": {"nucleus": "121Sb"}, "method": {"name": "r²SCAN", "program": "dft", "known_error": "In our tests its isomer shifts missed 16 measured ones by 0.5 mm/s on average, and its quadrupole couplings missed 83 measured ones of various elements, three of them Sb's, by 10% in the median."}, "notes": ["The parameters are for atoms at rest. Velocities are for the γ ray of 37.13 keV. The coupling is eQVzz, for the ground level's tabulated quadrupole moment Q of −543 mb (Stone, IAEA, INDC(NDS)-0833, 2021). A site's number counts its element's sites in the structure's order.", "The isomer shift is against InSb, from the density at the nucleus by a straight line that is fitted to the measured shifts of 16 sites. In our tests that line put InSb itself at +0.47 mm/s, and not at zero. How well it ranks similar crystals hasn't been tested.", "Spin–orbit coupling is left out, which can move the gradients at and beside Pt, Au and Sb. In our tests it moved some heavy elements' by next to nothing, and Bi's in Bi₂Se₃ by over half.", "Where the asymmetry is near 1, the signs and Vzz's axis say little."], "structure": {"cell": {"a": 6.622, "b": 6.623, "c": 6.619, "beta": 90.23}, "sites": [["Pt", "2a", 0, 0, 0], ["Au", "2d", 0.5, 0, 0.5], ["Sb", "4e", 0.1165, 0.1281, 0.3716], ["Sb", "4e", 0.3684, 0.621, 0.3803]], "relaxed_in": "r²SCAN", "starting_structure": "a calculated one from the Alexandria database"}, "values": {"sites": {"Sb1": {"isomer_shift_mm_per_s": -1.11, "quadrupole_coupling_mm_per_s": 2.4, "Vzz_1e21_V_per_m2": -5.48, "asymmetry": 0.6, "Vzz_axis": "at 29° to its shortest bond (to Pt)"}, "Sb2": {"isomer_shift_mm_per_s": -1.49, "quadrupole_coupling_mm_per_s": -2.47, "Vzz_1e21_V_per_m2": 5.63, "asymmetry": 0.9, "Vzz_axis": "at 87° to its shortest bond (to Pt)"}}, "mean_isomer_shift_mm_per_s": -1.3}, "ground_state": {"method": "r²SCAN", "program": "dft", "energy_above_hull_meV_per_atom": 13, "magnetic_order": "none"}, "notes_on_the_results": {"notes": ["By Löwdin's projections, Sb1's valence shell holds 1.76 s and 3.30 p electrons, of which the p orbital along the axis of Vzz holds 1.14 electrons, and the two across it 1.08 each on average; Sb2's valence shell holds 1.78 s and 3.32 p electrons, of which the p orbital along the axis of Vzz holds 1.13 electrons, and the two across it 1.09 each on average. These counts move charge from anions to cations, so they compare only between sites with like neighbours, and to about 0.03 electron. In our tests an imbalance of under 0.2 electron followed the gradient poorly. In a few test crystals an s electron was worth about −19 mm/s of shift, and a p electron +1."]}, "run_times": {"this_property": ["r²SCAN single point with electric field gradients, 2 runs (12 atoms): 25 s (320 k-points) and 63 s (640 k-points) on 16 vCPUs (Intel Xeon).", "r²SCAN single point (12 atoms, 320 k-points): 30 s on 16 vCPUs (Intel Xeon).", "Together these used 31 vCPU-minutes."]}}